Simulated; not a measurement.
{"formula": "BiCuCr2O8", "space_group": "I-4m2", "property": "relaxed structure and formation energy", "method": {"name": "r²SCAN+U (U = 3 eV on Cu and 1 eV on Cr)", "program": "dft", "known_error": "On oxides, oxysalts and halides of mono- and divalent Cu in our tests, each left out of the fit of its elements' energies, it missed measured formation enthalpies by 0.02 eV per atom on average. Its competing phases and elements may have used any of our builds. Put on one zero, their energies agreed within 0.13 meV per atom in nine of ten, but about one magnetic run in fifty ended in another state."}, "notes": ["A learned potential took the relaxation's first steps, and DFT finished it. No distortion of lower symmetry was looked for, except any that an order of spins or orbitals brings, so the crystal may be unstable against one.", "The values with spin–orbit coupling rest on a further run, with no atom moved. All the others leave it out. In our tests on four compounds of Pb, formation energies lay 0.12 eV per atom below measured enthalpies on average without the coupling, and 0.03 below with it.", "The hull is built from a list of measured and predicted phases of these elements, in the same method. Most of those were relaxed by a learned potential and then loosely by DFT, which in a few left the potential's cell as it was.", "The energies of the metals with a U, and of O₂, F₂ and Cl₂, each have a shift that is fitted to measured formation enthalpies.", "A label such as Cr1 counts that element's sites, in the structure's order.", "The formation energy is relative to rhombohedral Bi, Cu's fitted energy, Cr's fitted energy and O₂'s fitted energy.", "Our list of phases has no other structure of this formula, so none was compared.", "In our tests on oxides, the gap in r²SCAN with a U missed measured ones by 0.5 eV on average, and was about as often too wide as too narrow."], "values": {"formation_energy_eV_per_atom": -1.445, "energy_above_hull_meV_per_atom": 85, "band_gap_eV": 0.98, "gap_is_direct": false, "least_direct_gap_eV": 1.0, "density_g_per_cm3": 5.31, "volume_Å3_per_atom": 13.15, "magnetic_order": "none", "formation_energy_with_spin_orbit_eV_per_atom": -1.397, "band_gap_with_spin_orbit_eV": 0.88, "least_direct_gap_with_spin_orbit_eV": 0.9, "dimensions_of_bonding": 3, "is_polar": false, "nearest_neighbours_Å": {"Cr–O": 1.64, "Cu–O": 2.29, "Bi–O": 2.31}, "neighbours": {"Bi": "8 O (4 at 2.31 and 4 at 2.51 Å) [distorted BiO₈ triangular dodecahedron]", "Cu": "8 O (4 at 2.29 and 4 at 2.54 Å) [distorted CuO₈ triangular dodecahedron]", "Cr1": "4 O at 1.66 Å [CrO₄ tetrahedron, angles 104 to 112°]", "Cr2": "4 O at 1.64 Å [CrO₄ tetrahedron]", "O1": "1 Cr at 1.66 Å, 1 Cu at 2.29 Å and 1 Bi at 2.51 Å", "O2": "1 Cr at 1.64 Å, 1 Bi at 2.31 Å and 1 Cu at 2.54 Å"}, "shortest_distances_of_other_pairs_Å": {"Bi–Cr": 3.16, "Cu–Cr": 3.16, "Bi–Cu": 3.87, "Cr–Cr": 3.87}, "lowest_mixture_of_other_formulas": [{"formula": "CuCrO4", "space_group": "C2/c", "share_of_atoms": 0.5, "formation_energy_eV_per_atom": -1.362, "structure_is_from": "our own calculations"}, {"formula": "Bi6Cr2O15", "space_group": "Ccc2", "share_of_atoms": 0.287, "formation_energy_eV_per_atom": -1.566, "structure_is_from": "the Materials Project"}, {"formula": "CrO2", "space_group": "P4_2/mnm", "share_of_atoms": 0.125, "formation_energy_eV_per_atom": -2.077, "structure_is_from": "the Materials Project"}, {"formula": "Bi2Cr4O15", "space_group": "P-1", "share_of_atoms": 0.087, "formation_energy_eV_per_atom": -1.592}], "energy_above_that_mixture_meV_per_atom": 85}, "structure": {"cell": {"a": 7.062, "c": 6.327}, "sites": [["Bi", "2a", 0, 0, 0], ["Cu", "2c", 0, 0.5, 0.25], ["Cr", "2b", 0, 0, 0.5], ["Cr", "2d", 0, 0.5, 0.75], ["O", "8i", 0.1855, 0, 0.6613], ["O", "8i", 0.3155, 0, 0.0937]], "relaxed_in": "r²SCAN+U (U = 3 eV on Cu and 1 eV on Cr)", "before_relaxation": {"source": "a calculated one from the Alexandria database", "space_group": "I-4m2", "cell": {"a": 7.111, "c": 6.404}, "sites": [["Bi", "2a", 0, 0, 0], ["Cu", "2c", 0, 0.5, 0.25], ["Cr", "2b", 0, 0, 0.5], ["Cr", "2d", 0, 0.5, 0.75], ["O", "8i", 0.1883, 0, 0.6625], ["O", "8i", 0.3149, 0, 0.0917]]}}, "notes_on_the_results": {"notes": ["Through its 8 O, Bi shares edges with 4 Cu and 2 Cr, and corners with 4 Cr. Through its 8 O, Cu shares edges with 4 Bi and 2 Cr, and corners with 4 Cr. Through its 4 O, Cr1 shares edges with 2 Bi, and corners with 4 Cu. Through its 4 O, Cr2 shares edges with 2 Cu, and corners with 4 Bi.", "No moments survive from a start with parallel spins.", "Occupations of the d shells' natural orbitals, out of 1 for each spin, with U = 1 eV on Cr and 3 eV on Cu: Cu, 0.99 × 3, 0.98, 0.96 in both spins; Cr1, 0.45 × 2, 0.43 × 2, 0.42 in both spins; Cr2, 0.44 × 3, 0.43, 0.42 in both spins.", "The band gap is indirect, from a point near k = (0, 0, 0.34) to a point near k = (0.01, 0, 0.54). At their nearest, the two edges' k-points lie 0.20 Å⁻¹ apart. The least direct gap lies at a point near k = (0, 0, 0.51). Here k is in the reciprocal axes of the conventional cell."]}, "run_times": {"relaxation_and_ground_state": ["The learned potential PET-OMat, first guess at the structure, which DFT may not use (12 atoms): 9 s on 4 vCPUs (Intel Xeon).", "r²SCAN+U single point, 3 runs (12 atoms): from 9 s (72 k-points) to 19 s (4×4×4 k-mesh, spin-polarised) on 4 vCPUs (Intel Xeon), summing to 45 s.", "r²SCAN+U relaxation (12 atoms, 5×5×5 k-mesh, 6 steps): 29 s on 4 vCPUs (Intel Xeon).", "r²SCAN+U single point with band energies (12 atoms, 256 k-points, bands at 97 k-points): 10 s on 16 vCPUs (AMD EPYC).", "r²SCAN+U single point with band energies, 2 runs (12 atoms, 256 k-points): 23 s (bands at 22 k-points) and 23 s (bands at 27 k-points) on 4 vCPUs (Intel Xeon).", "r²SCAN+U+SOC single point with band energies (12 atoms, 72 k-points, bands at 11 k-points): 14 s on 16 vCPUs (AMD EPYC).", "Together these used 15 vCPU-minutes."]}}